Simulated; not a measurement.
{"formula": "GaTi2V2Se8", "space_group": "Imm2", "property": "relaxed structure and formation energy", "method": {"name": "r²SCAN", "program": "dft", "known_error": "On compounds other than oxides and halides in our tests, it missed measured formation enthalpies by 0.06 eV per atom and volumes by 1.6% on average. Its competing phases and elements may have used any of our builds. Put on one zero, their energies agreed within 0.13 meV per atom in nine of ten, but about one magnetic run in fifty ended in another state."}, "notes": ["A learned potential took the relaxation's first steps, and DFT finished it. No distortion of lower symmetry was looked for, except any that an order of spins or orbitals brings, so the crystal may be unstable against one.", "The hull is built from a list of measured and predicted phases of these elements, in the same method. Most of those were relaxed by a learned potential and then loosely by DFT, which in a few left the potential's cell as it was.", "In our tests the cohesive energies of 22 transition metals missed by 0.4 eV per atom on average, and a compound carries its elements' errors in proportion.", "A label such as Se1 counts that element's sites, in the structure's order.", "Our list of phases has no other structure of this formula, so none was compared.", "Its gap is called direct or indirect in the zone of the magnetic cell, which is twice as large as the crystal's primitive cell and folds its bands.", "r²SCAN can choose the wrong magnetic order, or give one to a crystal that really has none."], "caution": "Some of these results are doubtful; see the notes after them.", "structure": {"cell": {"a": 7.324, "b": 7.381, "c": 10.476}, "sites": [["Ga", "2a", 0, 0, 0], ["Ti", "4d", 0, 0.2256, 0.3869], ["V", "4c", 0.2158, 0, 0.6044], ["Se", "4c", 0.2477, 0, 0.3639], ["Se", "4c", 0.2613, 0, 0.8563], ["Se", "4d", 0, 0.2604, 0.6186], ["Se", "4d", 0, 0.2759, 0.127]], "relaxed_in": "r²SCAN", "before_relaxation": {"source": "a guess, made by putting other elements into another crystal's structure, and relaxing or resizing it with learned potentials", "space_group": "Imm2", "cell": {"a": 7.371, "b": 7.41, "c": 10.495}, "sites": [["Ga", "2a", 0, 0, 0], ["Ti", "4d", 0, 0.2252, 0.3905], ["V", "4c", 0.2235, 0, 0.6087], ["Se", "4c", 0.2452, 0, 0.3652], ["Se", "4c", 0.2636, 0, 0.8594], ["Se", "4d", 0, 0.2583, 0.6199], ["Se", "4d", 0, 0.2738, 0.1288]]}}, "values": {"formation_energy_eV_per_atom": -1.118, "energy_above_hull_meV_per_atom": 0, "cohesive_energy_eV_per_atom": 4.33, "band_gap_eV": 0.21, "gap_is_direct": false, "least_direct_gap_eV": 0.34, "density_g_per_cm3": 5.27, "volume_Å3_per_atom": 21.78, "magnetic_order": "antiferromagnetic", "kind_of_order_is_decided_in_this_method": true, "net_moment_μB_per_formula_unit": 0.0, "dimensions_of_bonding": 3, "is_polar": true, "nearest_neighbours_Å": {"Ga–Se": 2.43, "Ti–Se": 2.44, "V–Se": 2.49}, "neighbours": {"Ga": "4 Se at 2.43 Å [GaSe₄ tetrahedron, angles 104 to 114°]", "Ti": "6 Se at 2.44 to 2.75 Å and 2 V at 3.23 Å [TiSe₆ octahedron, uneven bonds, angles 77 to 100°]", "V": "6 Se at 2.49 to 2.67 Å, 1 V at 3.16 Å and 2 Ti at 3.23 Å [VSe₆ octahedron, angles 77 to 101°]", "Se1": "2 Ti at 2.47 Å and 1 V at 2.53 Å", "Se2": "1 Ga at 2.43 Å, 1 V at 2.66 Å and 2 Ti at 2.69 Å", "Se3": "1 Ti at 2.44 Å and 2 V at 2.49 Å", "Se4": "1 Ga at 2.43 Å, 2 V at 2.67 Å and 1 Ti at 2.75 Å"}, "shortest_distances_of_other_pairs_Å": {"Ti–Ti": 3.33}, "lowest_mixture_of_other_formulas": [{"formula": "GaTi3VSe8", "space_group": "R3m", "share_of_atoms": 0.5, "formation_energy_eV_per_atom": -1.18, "structure_is_by_analogy": true}, {"formula": "GaTiV3Se8", "space_group": "R3m", "share_of_atoms": 0.5, "formation_energy_eV_per_atom": -1.039, "structure_is_by_analogy": true}], "energy_above_that_mixture_meV_per_atom": -9}, "notes_on_the_results": {"notes": ["Through its 4 Se, Ga shares corners with 6 Ti and 6 V. Through its 6 Se, Ti shares edges with 2 Ti and 4 V, and corners with 3 Ga. Through its 6 Se, V shares edges with 4 Ti and 2 V, and corners with 3 Ga.", "The formation energy is relative to α-Ga, ω-Ti (lower in r²SCAN than its usual form), bcc V and trigonal Se.", "The relaxed crystal is itself among the listed phases, one built by analogy with a form of GaTi₂V₂S₈.", "Calculated moments can open a gap as narrow as this crystal's in one that is really a metal, as r²SCAN's do in TaSe₂, though a real gap may also be wider."]}, "run_times": {"relaxation_and_ground_state": ["The learned potential PET-OMat, first guess at the structure, which DFT may not use (13 atoms): 9 s on 4 vCPUs (AMD EPYC).", "r²SCAN single point, 2 runs (13 atoms): 25 s (192 k-points, light settings) and 26 s (45 k-points, spin-polarised) on 4 vCPUs (AMD EPYC).", "r²SCAN single point, 15 runs (spin-polarised): from 13 s (13 atoms, 192 k-points, light settings) to 79 s (26 atoms, 192 k-points) on 16 vCPUs (AMD EPYC), summing to 10 min.", "r²SCAN relaxation (13 atoms, 5×5×5 k-mesh, spin-polarised, 7 steps): 34 s on 16 vCPUs (AMD EPYC).", "r²SCAN single point with band energies, 3 runs (26 atoms, 192 k-points, spin-polarised): from 95 s (bands at 10 k-points) to 3.0 min (bands at 97 k-points) on 16 vCPUs (AMD EPYC), summing to 6.5 min.", "Together these used 4.6 vCPU-hours."]}}